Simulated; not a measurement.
{"film": "amorphous In–Ga–Sn–Zn oxide (In:Ga:Sn:Zn = 2:1:1:2)", "defect": "one added H", "series": "Added H atoms in amorphous In–Ga–Sn–Zn oxide (In:Ga:Sn:Zn = 2:1:1:2), from site to site", "method": "Plane-wave PAW DFT in our DFT code, at the one k-point (¼, ¼, ¼) and at the film's own fixed lattice. r²SCAN found the structures, with the middle of a smooth cutoff at 330 eV in the searches and then at 540 eV. HSE06, DD-PBE0 and HISS are single points at those structures, at 510 eV. DD-PBE0 has 1/ε∞ = 0.259 of exact exchange, by the film's calculated ε∞, and HISS is a double range-separated hybrid. An even number of electrons was relaxed without spin, and then tested for a lower magnetic state in r²SCAN, but in the hybrids only at saddles with a narrow gap. \"HSE06, relaxed\" is no single point, but has each structure converged again in HSE06. At each charge DFT relaxed starting structures about the site, and for a full shell that stayed there a learned potential proposed more. The lowest form at the site was taken, which needn't be the lowest in the cell. Where hops were searched, it then settled, step by step, into any lower minimum that it reaches with its electrons kept, either over less than 0.2 eV or, if that minimum is no hop away, by a way no higher than its lowest hop. Values are for the settled form unless they say otherwise. H was searched throughout one sphere, of radius 3.5 Å about an O, so its forms lie at different places. At +1 it's a hydroxyl. At −1 it was searched as H⁻ on metal, and separately as a hydroxyl beside two electrons that metals trap within 4.2 Å of the H, and a level takes the lower of those in each method unless it says otherwise. That second search mostly began by drawing two metals together as the O between them made way, or by making room for a lone pair on any Sn, Sb or Ge. It had no learned potential, hops or settling, so how fast its form arises is unknown, and charge 0 wasn't started from it. A hop moves an O or H by over 1.5 Å to another site, or changes what an H is bonded to. It keeps any trapped electrons at every minimum and saddle on its way, and in r²SCAN has a barrier back of at least 0.15 eV. Its barrier is r²SCAN's highest saddle over the start, with no zero-point energy or correction for images. Where it has several, those within 0.1 eV of that one were tested too, and some lower ones, as where its prefactor is large. Its rate adds the waiting time over any of them that lengthens the wait by a quarter or more in some method. An untested one may still be the slowest. A rate is along that one way, and counts no time in any minimum but the start. A hop's end may fall further. A single hop may be undone, so these aren't the activation energies of diffusion. Climbing-image nudged elastic bands (NEBs) ran towards the likeliest neighbouring minima. A saddle was sought at each hump, and any that converged was relaxed down both sides, until saddles, or NEBs with no hump, joined the two ends, or a few rounds had run. The lowest hops found are given, with each sort of end in turn. Rates are from harmonic transition-state theory with quantum modes and no thermal expansion, times Skodje and Truhlar's tunnelling factor for a parabolic barrier. A prefactor is one saddle's rate divided by exp(−barrier/kT), so it includes the zero-point energy, which the barrier leaves out. Every method's rate has r²SCAN's prefactor, in which any other mode within 15 cm⁻¹ of zero counts as 15. The modes are the whole cell's, at the lower cutoff. Structures and charges are r²SCAN's. A metal counts as bonded to O and to H within 2.65 and 2.45 Å for In, 2.35 and 2.2 Å for Ga, 2.6 and 2.35 Å for Sn and 2.5 and 2.25 Å for Zn. A bond to O is broken or made if it passes that by 0.15 Å on both sides. Coordinates are in Å from the O, the vacant site, the H or the middle of two H.", "film's_making": "The film is modelled by 6 cubic and periodic cells of 145 atoms, with no surface and no hydrogen of their own. They're fully oxidised (In at +3, Ga at +3, Sn at +4, Zn at +2), so no cation dopes them, and they have no carriers. A learned potential cooled each from a melt, at 30 K/ps from 1,900 to 700 K, at no pressure. Its cations began mixed at random, and cells so small can't show whether they would separate. 1 more of this film's cells was dropped for beginning to crystallise. r²SCAN relaxed the cells to zero pressure, though a cube keeps a shear stress, mostly of 1 to 2 GPa, and aged them: it put a vacancy (neutral, and +2) or a proton at each O, or a hydride beside each metal atom, relaxed, undid that and relaxed again, and kept forms that were over 0.04 eV lower with no O–O or metal–metal bond. A wider search can still find lower ones. A sputtered or ALD film isn't made so, and its structure may differ.", "known_errors": "A random sample of defects was repeated, across some tens of amorphous oxides of In or Sn with various other cations. At the same structures, 55 r²SCAN barriers differed in VASP by 0.04 eV (root mean square; 5% of their mean). Against the RPA at the same structures, 227 barriers differed by 14% of their mean in r²SCAN, 8% in HSE06, 7% in DD-PBE0 and 18% in HISS (root mean squares). On average r²SCAN's were 7% lower, and HISS's 7% higher. The following tests are of the same methods in amorphous In–Ga–Zn oxides, and not in this film. At 34 sites r²SCAN's search was repeated with twice the effort and another seed. Of their 50 lowest barriers, 37 stayed within 0.05 eV. The rest moved by a median of 24%, and three several-fold, mostly as the defect began in another form. At the full cutoff and with opposite finite differences, 12 hops' r²SCAN prefactors moved by 0.08 of a decade (root mean square; 20%), but the harmonic approximation itself wasn't tested. Converged again in cells eight times as large, in r²SCAN at the lower cutoff, 61 barriers moved by 0.10 eV (root mean square; 12% of their mean), and most where the defect rearranges the film widely. Nine more had saddles whose filled level lay over r²SCAN's conduction edge or within 0.3 eV of it, and at least four of those ionised. Even with their electrons kept at the defect, the nine fell by 25% on average (17% in HSE06 at those structures), and two by over 75%. ", "lab_check": "Nothing that this method gives for defects in this film has been checked against measurements. Against six measured amorphous oxides with Sn or Mg, HSE06's gaps were on average 31% too narrow, and HISS's and DD-PBE0's 12 and 15% off (root mean squares). What follows is of the same method in oxides of In, Ga and Zn alone. We found no measurement of single hops in a film, or of H⁻'s, so only H⁺'s long-range diffusion was tested. For H⁺ in crystalline In₂O₃, HSE06's diffusivity at 450 °C was 6 times the measured one, within our bar of 30 times, but its activation energy was 44% (0.21 eV) too high, which misses our bar of 25%. In amorphous InGaZnO₄, HSE06's diffusivity (a geometric mean of eight cells) was off from four measured ones by a factor of 12 (from the logarithms' root mean square), within the bar of 30, being about 12 times too low at 100 °C and 19 times too high at 400. Its activation energy was 54% (0.44 eV) over the slope through those four, which misses the bar of 25%, and the other methods' were 46 to 68% over. The search was widened after the first comparison, in which HSE06 had a factor of 14 and 61%. The four are from one study, by way of a later paper's figure, of films rich in H whose ratio we took to be 1:1:1, and don't lie on one line: deuterium's slope up to 200 °C is 0.89 eV, and H's from 300 °C is 1.29. In crystalline ZnO, where we set no bar as measured slopes disagree, HSE06's diffusivity at 300 °C was about 85 times two measured ones, which traps may lower. Models of films' anneals and transistors' drift that were built on like calculations have missed their tests against measurements.", "cell": {"atoms": "In20 Ga10 Sn10 Zn20 O85", "side_Å": 12.18, "film's_density_g/cm³": 6.36}, "site": "cell 4, site 111, an O that was chosen at random, apart from its cell's others", "charges": [{"charge": "+1", "start": {"hydrogen_is": "a hydroxyl", "hydrogen": [{"nearest_O_Å": 0.986, "next_O_Å": 1.82, "between_those_O_Å": 2.8, "nearest_O's_metals": "Zn at 1.91 Å (4 O), In at 2.29 Å (6 O), In at 2.36 Å (5 O)", "Bader_charge_e": 0.61}]}, "search": "15 relaxations at neighbouring places, 25 NEBs and 32 saddles", "hops": [{"hop": "the proton moves to another O", "saddles_on_the_way": 2, "at_the_highest": "H turns on its O", "H_moves_Å": [2.63], "film's_change": {"furthest_move": "Zn by 1.19 Å", "move_over_0.5_Å": "2 Zn and 2 O", "bonds_broken": "1 In–O and 2 Zn–O", "bonds_made": "1 Sn–O and 3 Zn–O"}, "saddle": {"its_unstable_mode_moves_most": "H", "hydrogen": [{"nearest_O_Å": 0.97, "next_O_Å": 2.41, "between_those_O_Å": 2.93, "nearest_O's_metals": "Zn at 1.94 Å (4 O), In at 2.21 Å (6 O)", "Bader_charge_e": 0.58}], "atoms_within_3.5_Å_of_the_moving_H_xyz": "H 0.00 0.00 0.00; O -0.50 0.83 -0.04; Zn -1.98 0.09 -1.04; O 2.39 0.33 0.04; In 1.30 2.09 0.12; O 0.74 -0.24 -2.42; O -1.11 -1.04 2.17; O 0.66 -2.70 -0.46; Ga 0.35 -0.17 2.81; O 0.73 1.62 2.37; Zn 2.52 -0.62 -1.61; Ga 1.80 -2.46 0.92; O -1.94 -1.62 -1.97; O 1.83 -1.23 2.35", "imaginary_wavenumber_cm⁻¹": 107}, "end": {"hydrogen_is": "a hydroxyl", "hydrogen": [{"nearest_O_Å": 1.007, "next_O_Å": 1.69, "between_those_O_Å": 2.69, "nearest_O's_metals": "In at 2.08 Å (6 O), Zn at 2.11 Å (5 O), Sn at 2.18 Å (6 O)", "Bader_charge_e": 0.63}]}, "end_over_the_start_eV": {"r²SCAN": 0.55, "HSE06": 0.58, "DD-PBE0": 0.59, "HISS": 0.63, "HSE06, relaxed": 0.58}, "barrier_eV": {"r²SCAN": 0.76, "HSE06": 0.79, "DD-PBE0": 0.8, "HISS": 0.87, "HSE06, relaxed": 0.79}, "barrier's_range_across_methods": {"eV": 0.11, "percent_of_their_mean": 14}, "zero-point_change_eV": -0.04, "rates": {"100 °C": {"prefactor_THz": 56.0, "log10_of_the_rate_per_second": {"r²SCAN": 3.5, "HSE06": 3.1, "DD-PBE0": 3.0, "HISS": 2.0, "HSE06, relaxed": 3.1}, "range_in_decades": 1.5, "H's_rate_over_D's": 1.1}, "250 °C": {"prefactor_THz": 53.0, "log10_of_the_rate_per_second": {"r²SCAN": 6.4, "HSE06": 6.1, "DD-PBE0": 6.0, "HISS": 5.3, "HSE06, relaxed": 6.1}, "range_in_decades": 1.1, "H's_rate_over_D's": 1.1}, "400 °C": {"prefactor_THz": 53.0, "log10_of_the_rate_per_second": {"r²SCAN": 8.0, "HSE06": 7.8, "DD-PBE0": 7.8, "HISS": 7.2, "HSE06, relaxed": 7.8}, "range_in_decades": 0.9, "H's_rate_over_D's": 1.1}}}, {"hop": "the proton moves to another O", "saddles_on_the_way": 2, "H_moves_Å": [3.73], "film's_change": {"furthest_move": "Zn by 0.62 Å", "move_over_0.5_Å": "1 Zn", "bonds_broken": "1 In–O and 1 Zn–O", "bonds_made": "1 Zn–O"}, "saddle": {"its_unstable_mode_moves_most": "H", "hydrogen": [{"nearest_O_Å": 0.963, "next_O_Å": 2.81, "between_those_O_Å": 3.32, "nearest_O's_metals": "Ga at 1.85 Å (4 O), In at 2.19 Å (5 O)", "Bader_charge_e": 0.56}], "atoms_within_3.5_Å_of_the_moving_H_xyz": "H 0.00 0.00 0.00; O -0.05 0.96 -0.11; Ga 1.44 1.72 0.66; Zn -1.66 -1.70 -0.08; In -1.99 1.86 0.34; O -1.46 -1.44 -1.92; O -2.70 -0.25 0.74; O 2.79 0.54 0.19; Ga 2.73 -0.70 -1.26; O -0.54 -2.87 1.07; O 1.45 -1.08 2.61; O -1.03 0.84 2.90; O 1.59 -0.99 -2.63; Zn 0.98 -3.16 -0.18; O 2.66 -2.12 -0.06; O 1.60 1.76 2.51; Zn -2.15 0.15 -2.73", "imaginary_wavenumber_cm⁻¹": 345}, "end": {"hydrogen_is": "a hydroxyl", "hydrogen": [{"nearest_O_Å": 0.998, "next_O_Å": 1.68, "between_those_O_Å": 2.68, "nearest_O's_metals": "Sn at 2.06 Å (6 O), In at 2.19 Å (5 O)", "Bader_charge_e": 0.61}]}, "end_over_the_start_eV": {"r²SCAN": 0.05, "HSE06": 0.03, "DD-PBE0": 0.03, "HISS": 0.01, "HSE06, relaxed": 0.03}, "barrier_eV": {"r²SCAN": 0.78, "HSE06": 0.78, "DD-PBE0": 0.78, "HISS": 0.76, "HSE06, relaxed": 0.78}, "barrier's_range_across_methods": {"eV": 0.02, "percent_of_their_mean": 2}, "zero-point_change_eV": -0.01, "rates": {"100 °C": {"prefactor_THz": 22.0, "log10_of_the_rate_per_second": {"r²SCAN": 2.9, "HSE06": 2.8, "DD-PBE0": 2.8, "HISS": 3.0, "HSE06, relaxed": 2.8}, "range_in_decades": 0.2, "H's_rate_over_D's": 1.4}, "250 °C": {"prefactor_THz": 24.0, "log10_of_the_rate_per_second": {"r²SCAN": 5.9, "HSE06": 5.9, "DD-PBE0": 5.9, "HISS": 6.0, "HSE06, relaxed": 5.9}, "range_in_decades": 0.2, "H's_rate_over_D's": 1.3}, "400 °C": {"prefactor_THz": 26.0, "log10_of_the_rate_per_second": {"r²SCAN": 7.6, "HSE06": 7.6, "DD-PBE0": 7.6, "HISS": 7.7, "HSE06, relaxed": 7.6}, "range_in_decades": 0.1, "H's_rate_over_D's": 1.3}}}, {"hop": "the proton moves to another O", "saddles_on_the_way": 1, "H_moves_Å": [2.99], "film's_change": {"furthest_move": "O by 0.66 Å", "move_over_0.5_Å": "1 O and 1 Zn", "bonds_broken": "2 Zn–O", "bonds_made": "1 In–O and 1 Zn–O"}, "saddle": {"its_unstable_mode_moves_most": "H", "hydrogen": [{"nearest_O_Å": 1.121, "next_O_Å": 1.37, "between_those_O_Å": 2.49, "nearest_O's_metals": "Zn at 2.07 Å (4 O), Sn at 2.19 Å (6 O), In at 2.28 Å (6 O)", "Bader_charge_e": 0.61}], "atoms_within_3.5_Å_of_the_moving_H_xyz": "H 0.00 0.00 0.00; O -0.93 -0.56 0.27; O 1.24 0.55 -0.22; Zn 1.58 -0.28 -1.84; Zn -0.56 -2.19 -0.95; In -0.22 -0.50 2.43; In 0.47 2.44 -0.82; O 1.51 -1.55 1.83; O -0.21 2.74 1.09; Sn -2.88 -0.31 -0.69; O 0.34 1.35 -2.64; O -1.70 -0.91 -2.39; O -2.37 1.57 -1.37; O 0.80 -2.00 -2.50; O 0.78 1.20 3.18", "imaginary_wavenumber_cm⁻¹": 420}, "end": {"hydrogen_is": "a hydroxyl", "hydrogen": [{"nearest_O_Å": 0.987, "next_O_Å": 1.82, "between_those_O_Å": 2.78, "nearest_O's_metals": "Sn at 2.12 Å (6 O), In at 2.24 Å (6 O)", "Bader_charge_e": 0.61}]}, "end_over_the_start_eV": {"r²SCAN": 0.33, "HSE06": 0.36, "DD-PBE0": 0.36, "HISS": 0.41, "HSE06, relaxed": 0.36}, "barrier_eV": {"r²SCAN": 0.8, "HSE06": 0.86, "DD-PBE0": 0.87, "HISS": 0.98, "HSE06, relaxed": 0.85}, "barrier's_range_across_methods": {"eV": 0.18, "percent_of_their_mean": 21}, "zero-point_change_eV": -0.11, "rates": {"100 °C": {"prefactor_THz": 250.0, "log10_of_the_rate_per_second": {"r²SCAN": 3.6, "HSE06": 2.8, "DD-PBE0": 2.6, "HISS": 1.2, "HSE06, relaxed": 3.0}, "range_in_decades": 2.5, "H's_rate_over_D's": 2.7}, "250 °C": {"prefactor_THz": 100.0, "log10_of_the_rate_per_second": {"r²SCAN": 6.3, "HSE06": 5.7, "DD-PBE0": 5.6, "HISS": 4.6, "HSE06, relaxed": 5.8}, "range_in_decades": 1.8, "H's_rate_over_D's": 2.1}, "400 °C": {"prefactor_THz": 62.0, "log10_of_the_rate_per_second": {"r²SCAN": 7.8, "HSE06": 7.4, "DD-PBE0": 7.3, "HISS": 6.5, "HSE06, relaxed": 7.5}, "range_in_decades": 1.4, "H's_rate_over_D's": 1.8}}}]}, {"charge": "−1", "start": {"hydrogen_is": "H on metal", "hydrogen": [{"nearest_O_Å": 2.556, "its_metals": "Zn at 1.61 Å (3 O), Zn at 1.67 Å (3 O)", "Bader_charge_e": -0.42}]}, "search": "40 relaxations at neighbouring places, 16 NEBs and 21 saddles", "ionising": "It can give electrons to the conduction band, as it becomes a hydroxyl. In r²SCAN the lowest such way found has its top 0.71 eV over the start. That is only an upper bound, and has no rate, since the band lies well over its true edge at this k-point.", "hops": [{"hop": "H moves among the metals", "saddles_on_the_way": 2, "H_moves_Å": [3.53], "film's_change": {"furthest_move": "O by 0.91 Å", "move_over_0.5_Å": "3 O and 2 Zn", "bonds_broken": "1 Sn–O and 1 Zn–O", "bonds_made": "1 In–O and 3 Zn–O"}, "saddle": {"its_unstable_mode_moves_most": "O", "hydrogen": [{"nearest_O_Å": 2.295, "its_metals": "Zn at 1.74 Å (3 O), In at 2.00 Å (5 O), In at 2.39 Å (5 O)", "Bader_charge_e": -0.44}], "moving_O's_metals": "Zn at 1.88 Å (4 O), Zn at 1.91 Å (4 O), In at 2.17 Å (5 O)", "atoms_within_3.5_Å_of_the_moving_O_xyz": "O 0.00 0.00 0.00; Zn 1.26 -0.17 -1.39; Zn 1.03 0.18 1.60; In -1.93 -0.81 0.58; H -2.13 1.01 -0.22; Zn -1.08 2.05 -1.13; O 1.82 1.90 1.53; O 2.59 -0.99 1.26; O -2.43 -1.30 -1.43; O 0.67 -3.02 0.52; O -2.16 0.63 2.32; O 0.48 -0.72 -3.13; Ga 2.32 -2.39 0.13; O 2.94 0.88 -1.31; Zn -1.56 -0.46 -2.95; O -1.57 -2.06 2.23", "imaginary_wavenumber_cm⁻¹": 75}, "end": {"hydrogen_is": "H on metal", "hydrogen": [{"nearest_O_Å": 2.398, "its_metals": "In at 1.77 Å (6 O)", "Bader_charge_e": -0.4}]}, "end_over_the_start_eV": {"r²SCAN": 0.49, "HSE06": 0.49, "DD-PBE0": 0.5, "HISS": 0.67, "HSE06, relaxed": 0.48}, "barrier_eV": {"r²SCAN": 0.64, "HSE06": 0.7, "DD-PBE0": 0.71, "HISS": 0.9, "HSE06, relaxed": 0.69}, "barrier's_range_across_methods": {"eV": 0.26, "percent_of_their_mean": 36}, "zero-point_change_eV": -0.07, "rates": {"100 °C": {"prefactor_THz": 4.5, "log10_of_the_rate_per_second": {"r²SCAN": 4.0, "HSE06": 3.2, "DD-PBE0": 3.1, "HISS": 0.5, "HSE06, relaxed": 3.3}, "range_in_decades": 3.5, "H's_rate_over_D's": 1.3}, "250 °C": {"prefactor_THz": 2.8, "log10_of_the_rate_per_second": {"r²SCAN": 6.3, "HSE06": 5.7, "DD-PBE0": 5.6, "HISS": 3.8, "HSE06, relaxed": 5.8}, "range_in_decades": 2.5, "H's_rate_over_D's": 1.2}, "400 °C": {"prefactor_THz": 2.3, "log10_of_the_rate_per_second": {"r²SCAN": 7.5, "HSE06": 7.1, "DD-PBE0": 7.0, "HISS": 5.6, "HSE06, relaxed": 7.2}, "range_in_decades": 1.9, "H's_rate_over_D's": 1.1}}}, {"hop": "H moves among the metals", "saddles_on_the_way": 2, "H_moves_Å": [2.54], "film's_change": {"furthest_move": "O by 1.75 Å", "move_over_0.5_Å": "2 O and 3 Zn", "bonds_broken": "1 In–O, 1 Sn–O and 2 Zn–O", "bonds_made": "2 In–O and 3 Zn–O"}, "saddle": {"its_unstable_mode_moves_most": "H", "hydrogen": [{"nearest_O_Å": 1.988, "its_metals": "Zn at 1.52 Å (3 O), Zn at 2.04 Å (4 O), Zn at 2.16 Å (4 O)", "Bader_charge_e": -0.38}], "atoms_within_3.5_Å_of_the_moving_H_xyz": "H 0.00 0.00 0.00; Zn 1.11 -0.28 -1.00; O -1.38 0.69 1.25; Zn 0.41 0.08 2.00; Zn -1.17 1.75 -0.46; O 0.16 -0.97 -2.63; O 2.03 -1.12 1.82; O 2.78 0.69 -0.78; O 1.41 1.70 2.04; Zn -1.86 -0.64 -2.30; O -1.46 1.31 -2.39; O -2.70 -1.41 -0.70; In -2.62 -1.07 1.39; O 2.27 -1.99 -0.99; Ga 1.87 -2.55 0.69; O 0.20 -3.15 1.08", "imaginary_wavenumber_cm⁻¹": 282}, "end": {"hydrogen_is": "H on metal", "hydrogen": [{"nearest_O_Å": 2.292, "its_metals": "Zn at 1.58 Å (3 O), Zn at 1.77 Å (4 O)", "Bader_charge_e": -0.39}]}, "end_over_the_start_eV": {"r²SCAN": 0.52, "HSE06": 0.6, "DD-PBE0": 0.61, "HISS": 0.82, "HSE06, relaxed": 0.59}, "barrier_eV": {"r²SCAN": 0.7, "HSE06": 0.78, "DD-PBE0": 0.79, "HISS": 1.03, "HSE06, relaxed": 0.77}, "barrier's_range_across_methods": {"eV": 0.33, "percent_of_their_mean": 40}, "zero-point_change_eV": -0.08, "rates": {"100 °C": {"prefactor_THz": 9.5, "log10_of_the_rate_per_second": {"r²SCAN": 3.5, "HSE06": 2.5, "DD-PBE0": 2.2, "HISS": -1.0, "HSE06, relaxed": 2.5}, "range_in_decades": 4.4, "H's_rate_over_D's": 1.5}, "250 °C": {"prefactor_THz": 6.0, "log10_of_the_rate_per_second": {"r²SCAN": 6.0, "HSE06": 5.3, "DD-PBE0": 5.1, "HISS": 2.8, "HSE06, relaxed": 5.3}, "range_in_decades": 3.1, "H's_rate_over_D's": 1.4}, "400 °C": {"prefactor_THz": 5.0, "log10_of_the_rate_per_second": {"r²SCAN": 7.4, "HSE06": 6.9, "DD-PBE0": 6.7, "HISS": 5.0, "HSE06, relaxed": 6.9}, "range_in_decades": 2.4, "H's_rate_over_D's": 1.4}}}]}], "note_on_the_runs": "A run of rough relaxations has up to four, with the time of all and the steps of the longest.", "run_times": ["rough r²SCAN relaxations of a search, in our DFT code, 15 runs (146 atoms): 209 to 2,598 s each on 4 vCPUs (AMD EPYC, Intel Xeon).", "rough r²SCAN bands, with their saddles and descents, in our DFT code, 41 runs (146 atoms): 238 to 4,716 s each on 4 vCPUs (AMD EPYC, Intel Xeon).", "r²SCAN saddle search and single point, in our DFT code, 6 runs (146 atoms): 218 to 397 s each on 8 vCPUs (AMD EPYC, Intel Xeon).", "single points in HSE06, DD-PBE0, HISS, with the search for lower states, in our DFT code, 10 runs (146 atoms): 39 to 62 s each on one H100.", "HSE06 saddle search and single point, in our DFT code, 5 runs (146 atoms): 29 to 39 s each on one H100.", "r²SCAN relaxation and single point, in our DFT code, 5 runs (146 atoms): 144 to 312 s each on 8 vCPUs (AMD EPYC, Intel Xeon).", "HSE06 relaxation and single point, in our DFT code, 5 runs (146 atoms): 22 to 30 s each on one H100.", "the whole cell's rough r²SCAN force constants, by finite differences, in our DFT code, 8 runs (146 atoms): 137 to 189 s each on one H100.", "single points in r²SCAN, HSE06, DD-PBE0, HISS, with the search for lower states, in our DFT code, 2 runs (146 atoms): 52 to 57 s each on one H100."]}